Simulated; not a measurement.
{"material": "amorphous SiO₂/largely crystalline HfO₂ with an oxide layer of 75% Mg and 25% Sc", "family": "dipole layers between amorphous silica and largely crystalline hafnia", "design": {"dopant": "Mg", "codopant": "Sc", "share": 25}, "added_cations_1e14_per_cm2": {"Mg": 5.44, "Sc": 1.81}, "method": "Learned potentials made this structure. NEP89 quenched the two films, and PET-MAD relaxed them, and then, with every mass set to 25 u, melted the middle of the stack at 5000 K, held it at 3200 K for 4.5 ps, cooled it to 1400 K in 9 ps and then to 100 K, and relaxed it. r²SCAN at 500 eV (PAW, Γ point, dipole correction) then relaxed it for up to 12 steps, towards 0.12 eV/Å. Atoms tagged 0 stayed where the potentials put them, and those tagged 2 moved as one body. The undoped stacks' and crystalline oxides' values were calculated beforehand in the DFT code, with the same PAW files. A threshold shift is the vacuum step of a blank, which is the same stack with a layer of HfO₂, less this stack's.", "check_against_measurements": "This method missed its check: for six elements, differences between mean shifts were 0.32 V off, where 0.25 was allowed and predicting no change gives 0.44. That supports a large change's direction, and not its size. The other quantities are unchecked. Measured with Sc alone, in other stacks: −0.05 V for a whole film of its oxide, with fixed charge taken out (Adachi et al., ECS Transactions 11(4), 157, 2007).", "limits": "There is no silicon channel, gate metal or fixed charge, and the layer was put at the interface by hand. The potentials have no explicit long-range electrostatics. PET-MAD's energies favour large dipoles more than r²SCAN's do, so it probably exaggerates differences between layers. The slab's free faces can set its gap. The melt's height is fixed by an assumed volume for each oxide, which the added thickness mostly repeats.", "note": "This is one small glass. Its step scatters from glass to glass by 0.6 to 1.2 V, depending on the layer, so only the mean of many is a prediction. A state's shares are as the DFT code divides it among the atoms, and another division would give other shares.", "zero_of_the_shifts": "The blank only adds HfO₂ to HfO₂, which should shift nothing, yet its vacuum step lies 0.26 ± 0.05 V from that of the stack with no layer, for an unknown cause. So the zero of these shifts is unsure by about that much, and those from the blank were mostly more negative than the measured ones.", "threshold_shift_of_all_cells_V": {"mean": -0.385, "standard_error": 0.079, "cells": 128, "mean_from_the_stack_with_no_layer": -0.121}, "r2SCAN": {"vacuum_step_hafnia_less_silica_eV": -1.343, "slab_gap_eV": 4.35, "highest_filled_state_shares": {"O": 0.95, "Si": 0.04, "Hf": 0.0, "Mg": 0.01, "Sc": 0.0}, "lowest_empty_state_shares": {"O": 0.47, "Si": 0.06, "Hf": 0.11, "Mg": 0.07, "Sc": 0.29}, "threshold_shift_V": -0.302, "largest_force_left_eV_per_angstrom": 0.051, "dopants": {"Mg": {"effective_coordination_number": 4.01, "oxygen_bond_angstrom": 2.0, "share_of_its_oxygens_on_Si": 0.54, "share_of_its_oxygens_on_Hf": 0.54}, "Sc": {"effective_coordination_number": 4.46, "oxygen_bond_angstrom": 2.033, "share_of_its_oxygens_on_Si": 0.45, "share_of_its_oxygens_on_Hf": 0.55}}, "Si_O_Si_bridges": 42, "oxygens_on_one_Si": 12, "O_O_bonds": 0}, "structure_from_the_learned_potentials": {"cell_angstrom": [10.5, 10.5, 28.0], "elements": "O Si Si O O Si Si O O Si O O Si O O O O O Si O O O O O O O O O Si O O Si O O O Si Si O O O Si O O O Si O O Si O O Si Si Si O Si O O O O Si O O Si Si Si O Si Si O O O O O O Hf O Hf Hf O O O O Hf Hf O Hf O O O O O O Hf Hf O O Hf Hf O O Hf O O Hf Hf O O O O Hf Hf O O Hf O O Hf O O O O O Hf O O Hf O Hf O Hf O O O O Hf O O O Hf O O O O Hf O O Mg Mg O Mg Sc O O O O Mg Mg Mg O O Sc", "tags": "01110100000101101000111101010101000000001111011110100011100101011101100111221122212122111222121122112212222111121121112212121211122222121122112111111111111111111", "positions_angstrom": [[0.079, 10.281, 7.633], [9.176, 2.26, 13.198], [7.724, 5.955, 10.593], [0.671, 3.481, 9.73], [1.404, 2.57, 7.429], [7.026, 3.653, 9.029], [5.028, 10.358, 6.997], [2.867, 2.865, 5.319], [10.083, 4.404, 7.653], [9.795, 4.608, 6.041], [2.537, 8.238, 8.401], [8.458, 3.086, 9.532], [1.362, 2.436, 5.808], [8.153, 7.167, 13.769], [4.149, 9.86, 11.226], [9.0, 10.304, 5.474], [8.868, 6.973, 10.031], [5.268, 10.115, 8.576], [1.043, 3.939, 8.229], [8.203, 4.44, 5.69], [8.646, 9.458, 9.64], [8.342, 4.938, 11.618], [9.995, 2.695, 11.787], [0.52, 8.679, 10.015], [4.459, 1.349, 6.694], [3.862, 1.459, 9.719], [0.972, 0.906, 5.417], [6.648, 6.873, 11.511], [0.024, 10.211, 5.996], [2.491, 4.125, 11.555], [4.045, 9.175, 6.464], [6.778, 0.269, 12.333], [6.815, 3.069, 7.473], [0.403, 8.743, 5.474], [2.076, 5.134, 7.834], [9.358, 0.05, 8.685], [3.682, 5.298, 8.056], [0.218, 3.483, 5.281], [10.279, 6.094, 5.591], [7.656, 1.917, 5.354], [6.826, 7.726, 12.873], [3.252, 6.599, 12.052], [7.376, 2.089, 17.019], [5.452, 0.338, 13.359], [0.621, 7.326, 6.214], [3.832, 5.202, 9.705], [8.084, 1.113, 12.793], [4.87, 0.245, 10.025], [9.687, 8.361, 12.084], [2.228, 7.192, 6.004], [3.872, 0.091, 12.693], [4.264, 2.882, 6.165], [7.805, 0.562, 6.219], [8.265, 0.832, 7.764], [9.78, 7.7, 13.544], [5.882, 3.224, 10.052], [7.105, 5.291, 9.222], [6.435, 10.212, 6.215], [4.238, 3.925, 7.422], [2.715, 5.643, 10.941], [4.31, 6.599, 7.302], [1.505, 6.317, 10.053], [3.308, 7.849, 7.013], [9.831, 2.626, 10.155], [1.217, 7.594, 9.07], [10.035, 1.086, 9.749], [7.058, 3.302, 5.902], [9.504, 8.362, 10.489], [5.592, 7.804, 13.917], [5.545, 3.432, 5.286], [0.199, 7.421, 7.799], [8.468, 3.376, 14.059], [1.738, 7.439, 18.888], [4.671, 5.661, 17.017], [4.198, 3.874, 21.193], [0.316, 3.876, 22.668], [5.813, 9.146, 18.539], [3.163, 7.37, 17.384], [5.614, 5.628, 20.711], [3.084, 5.623, 20.905], [2.758, 0.372, 22.716], [6.996, 7.435, 18.702], [6.862, 2.123, 22.294], [0.474, 5.836, 18.625], [8.335, 5.624, 20.906], [6.863, 9.122, 22.294], [9.921, 1.869, 17.025], [1.736, 0.341, 18.838], [10.334, 6.576, 16.787], [8.007, 7.372, 22.718], [5.567, 3.876, 22.666], [5.611, 2.126, 20.708], [1.062, 5.682, 15.406], [1.613, 9.121, 22.295], [4.539, 2.084, 16.996], [9.859, 4.021, 18.853], [1.613, 5.622, 22.296], [4.2, 7.374, 21.195], [7.149, 9.078, 16.687], [9.689, 9.207, 17.166], [1.613, 2.123, 22.294], [0.317, 0.376, 22.667], [7.022, 3.85, 18.75], [9.45, 3.874, 21.194], [9.449, 7.375, 21.194], [0.316, 7.378, 22.67], [0.362, 2.127, 20.71], [10.473, 8.67, 14.552], [9.678, 0.318, 19.131], [8.49, 7.538, 17.29], [6.01, 5.608, 18.546], [3.085, 9.122, 20.906], [2.597, 7.084, 15.305], [8.596, 3.691, 17.228], [8.008, 0.372, 22.716], [10.442, 6.172, 13.731], [0.894, 2.413, 15.758], [2.091, 5.436, 17.428], [2.758, 7.37, 22.718], [3.084, 2.125, 20.905], [9.62, 7.355, 19.062], [8.334, 9.124, 20.906], [3.083, 0.474, 17.42], [2.759, 3.873, 22.719], [2.085, 0.788, 15.656], [9.448, 0.374, 21.193], [4.471, 0.354, 19.018], [5.929, 2.075, 18.543], [6.962, 0.294, 18.782], [4.198, 0.374, 21.193], [5.566, 0.378, 22.666], [0.364, 5.628, 20.711], [8.335, 2.125, 20.904], [5.566, 7.377, 22.669], [0.589, 9.21, 18.613], [0.363, 9.127, 20.71], [2.005, 2.6, 17.613], [10.231, 4.175, 15.964], [6.863, 5.622, 22.295], [5.613, 9.127, 20.711], [4.469, 7.433, 18.989], [4.437, 3.889, 18.978], [8.009, 3.872, 22.718], [3.51, 3.879, 17.132], [7.234, 9.232, 12.464], [6.276, 0.645, 10.838], [0.493, 1.922, 18.792], [5.707, 9.238, 15.291], [4.508, 9.2, 16.891], [1.529, 2.607, 12.451], [8.514, 0.354, 17.473], [2.031, 9.093, 17.041], [0.138, 1.872, 13.912], [7.726, 5.594, 17.025], [2.26, 3.954, 15.256], [3.635, 7.554, 13.596], [8.69, 5.139, 13.433], [1.664, 9.417, 15.056], [3.208, 1.559, 12.447], [3.167, 9.516, 13.681], [4.12, 3.03, 10.739]]}, "structure_after_r2SCAN": {"cell_angstrom": [10.5, 10.5, 28.0], "elements": "O Si Si O O Si Si O O Si O O Si O O O O O Si O O O O O O O O O Si O O Si O O O Si Si O O O Si O O O Si O O Si O O Si Si Si O Si O O O O Si O O Si Si Si O Si Si O O O O O O Hf O Hf Hf O O O O Hf Hf O Hf O O O O O O Hf Hf O O Hf Hf O O Hf O O Hf Hf O O O O Hf Hf O O Hf O O Hf O O O O O Hf O O Hf O Hf O Hf O O O O Hf O O O Hf O O O O Hf O O Mg Mg O Mg Sc O O O O Mg Mg Mg O O Sc", "tags": "01110100000101101000111101010101000000001111011110100011100101011101100111221122212122111222121122112212222111121121112212121211122222121122112111111111111111111", "positions_angstrom": [[0.079, 10.281, 7.633], [9.122, 2.346, 13.133], [7.676, 5.982, 10.57], [0.678, 3.458, 9.722], [1.404, 2.57, 7.429], [7.021, 3.692, 9.007], [5.028, 10.358, 6.997], [2.867, 2.865, 5.319], [10.083, 4.404, 7.653], [9.795, 4.608, 6.041], [2.537, 8.238, 8.401], [8.455, 3.117, 9.484], [1.362, 2.436, 5.808], [8.107, 7.284, 13.685], [4.137, 9.951, 11.179], [9.0, 10.304, 5.474], [8.904, 6.934, 10.06], [5.268, 10.115, 8.576], [1.043, 3.939, 8.229], [8.203, 4.44, 5.69], [8.605, 9.423, 9.547], [8.19, 4.949, 11.634], [9.931, 2.796, 11.736], [0.503, 8.696, 9.99], [4.459, 1.349, 6.694], [3.858, 1.536, 9.648], [0.972, 0.906, 5.417], [6.604, 6.958, 11.423], [0.024, 10.211, 5.996], [2.48, 4.196, 11.534], [4.045, 9.175, 6.464], [6.756, 0.355, 12.263], [6.815, 3.069, 7.473], [0.403, 8.743, 5.474], [2.076, 5.134, 7.834], [9.358, 0.05, 8.685], [3.682, 5.298, 8.056], [0.218, 3.483, 5.281], [10.279, 6.094, 5.591], [7.656, 1.917, 5.354], [6.77, 7.815, 12.784], [3.263, 6.686, 11.983], [7.284, 2.387, 16.772], [5.434, 0.432, 13.309], [0.621, 7.326, 6.214], [3.832, 5.232, 9.697], [8.058, 1.172, 12.746], [4.854, 0.324, 9.972], [9.587, 8.56, 12.004], [2.228, 7.192, 6.004], [3.862, 0.221, 12.615], [4.264, 2.882, 6.165], [7.805, 0.562, 6.219], [8.265, 0.832, 7.764], [9.713, 7.829, 13.416], [5.883, 3.286, 10.044], [7.1, 5.331, 9.172], [6.435, 10.212, 6.215], [4.238, 3.925, 7.422], [2.71, 5.696, 10.917], [4.31, 6.599, 7.302], [1.48, 6.331, 10.038], [3.308, 7.849, 7.013], [9.808, 2.638, 10.119], [1.211, 7.608, 9.06], [9.995, 1.077, 9.78], [7.058, 3.302, 5.902], [9.475, 8.375, 10.424], [5.538, 7.928, 13.817], [5.545, 3.432, 5.286], [0.199, 7.421, 7.799], [8.388, 3.435, 14.009], [1.655, 7.732, 18.651], [4.593, 5.951, 16.764], [4.123, 4.191, 20.93], [0.241, 4.194, 22.404], [5.75, 9.448, 18.285], [3.079, 7.651, 17.174], [5.539, 5.946, 20.447], [3.009, 5.941, 20.642], [2.683, 0.69, 22.452], [6.932, 7.737, 18.427], [6.787, 2.44, 22.03], [0.383, 6.139, 18.379], [8.26, 5.941, 20.642], [6.788, 9.44, 22.03], [9.832, 2.172, 16.801], [1.658, 0.636, 18.578], [10.245, 6.832, 16.542], [7.932, 7.69, 22.454], [5.492, 4.194, 22.402], [5.536, 2.444, 20.445], [1.016, 5.941, 15.193], [1.538, 9.439, 22.032], [4.465, 2.386, 16.738], [9.775, 4.333, 18.586], [1.538, 5.94, 22.033], [4.124, 7.691, 20.931], [7.069, 9.383, 16.426], [9.611, 9.506, 16.904], [1.538, 2.44, 22.03], [0.242, 0.694, 22.404], [6.952, 4.156, 18.49], [9.375, 4.191, 20.93], [9.374, 7.693, 20.93], [0.241, 7.696, 22.406], [0.287, 2.445, 20.447], [10.429, 8.776, 14.427], [9.598, 0.619, 18.869], [8.414, 7.832, 17.01], [5.944, 5.911, 18.281], [3.01, 9.44, 20.642], [2.539, 7.32, 15.127], [8.508, 3.978, 16.966], [7.933, 0.69, 22.453], [10.407, 6.322, 13.489], [0.835, 2.697, 15.592], [2.006, 5.699, 17.214], [2.682, 7.688, 22.455], [3.009, 2.443, 20.641], [9.537, 7.669, 18.794], [8.26, 9.442, 20.642], [3.025, 0.749, 17.181], [2.684, 4.19, 22.456], [2.035, 1.072, 15.425], [9.373, 0.692, 20.929], [4.402, 0.672, 18.768], [5.848, 2.382, 18.288], [6.886, 0.598, 18.532], [4.123, 0.692, 20.929], [5.491, 0.695, 22.403], [0.289, 5.946, 20.448], [8.26, 2.442, 20.64], [5.491, 7.694, 22.406], [0.502, 9.507, 18.357], [0.288, 9.444, 20.446], [1.932, 2.905, 17.39], [10.145, 4.456, 15.666], [6.788, 5.94, 22.032], [5.538, 9.444, 20.447], [4.409, 7.736, 18.738], [4.368, 4.196, 18.72], [7.934, 4.19, 22.455], [3.449, 4.17, 16.875], [7.166, 9.316, 12.355], [6.244, 0.756, 10.786], [0.415, 2.209, 18.548], [5.61, 9.514, 15.05], [4.424, 9.507, 16.66], [1.499, 2.691, 12.372], [8.422, 0.647, 17.213], [1.952, 9.373, 16.813], [0.087, 1.952, 13.814], [7.633, 5.884, 16.739], [2.198, 4.217, 15.024], [3.599, 7.711, 13.484], [8.676, 5.218, 13.421], [1.565, 9.68, 14.871], [3.229, 1.692, 12.359], [3.138, 9.673, 13.598], [4.11, 3.096, 10.706]]}, "run_times": ["melt and quench of 2 cells with the learned potential PET-MAD, 64 runs (161 atoms): 1,972 to 5,791 s each on 4 vCPUs (AMD EPYC, Intel Xeon).", "r²SCAN relaxation, 128 runs (161 atoms): 85 to 767 s each on 16 vCPUs (AMD EPYC, Intel Xeon).", "HSE06 single point, 4 runs (161 atoms): 411 to 1,130 s each on 16 vCPUs (AMD EPYC, Intel Xeon)."]}